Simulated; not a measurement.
{"formula": "SrCoSb2", "space_group": "P2_1/m", "property": "orbital make-up of the electronic states", "method": {"name": "r²SCAN+rVV10, with Löwdin's projections of the states", "program": "our DFT code", "known_error": "In our tests on 61 crystals, our DFT code and VASP agreed within 0.05 eV on a centre and 1 point on a share nine times in ten, but another choice of orbitals often changes a share by 10 to 60% of itself, and typically moves a centre by 0.1 eV, or by 0.3 for an early metal's d and 0.7 for a metal's p."}, "notes": ["Our DFT code projects the states on free atoms' orbitals, made orthogonal by Löwdin's method, and our own script averages over energy, so counts and shares are approximate.", "A shell's centre is the mean energy of the middle 80% of its filled states, over all its element's atoms, and its marks are the means around their 10% and 90% points. Its count includes its share of the bonds, so a formally empty shell has one too.", "Energies are from the Fermi level, and states are counted down to −12 eV, or −17 for Sb 5s and Sb 5p. A shell may have gaps between its marks, so its centre is a mean and needn't be a level. Weight in a distant band can pull a mark far out, and the centre too.", "Densities of states are of both spins, and are converged to about 5%, except beside narrow peaks and in dips. Those at the Fermi level are averaged over about 0.1 eV, so beside a steep edge they take in its tail.", "The rest of the states lies in shells that aren't named, such as most elements' outer s, or in no orbital, as between the atoms. Most metals' empty p shells aren't projected on, so their neighbours' counts and shares take in part of that weight.", "The empty d shell of Sr is projected on for the shares, and not for the counts.", "The d shell of Sr is wide enough to take in part of the neighbours' states, so its weight at the Fermi level can be too high.", "These states are calculated without spin–orbit coupling, which would split Sb 5p.", "The remaining notes are on the crystal's structure and ground state.", "r²SCAN puts the magnetic metals Cr, Fe and Co too low in energy beside many of their compounds, so one that has been made can seem unstable, most of all where that element is among its competing phases.", "A non-collinear magnetic order, of which none was calculated, may be lower.", "r²SCAN+rVV10 can give a metal moments that are too large, or that the real one lacks, and can choose the wrong order."], "caution": "The crystal's structure or ground state is in some doubt; see the notes after the results.", "structure": {"cell": {"a": 4.426, "b": 4.375, "c": 10.648, "beta": 91.75}, "sites": [["Sr", "2e", 0.2434, 0.25, 0.2514], ["Co", "2e", 0.7241, 0.25, 0.4993], ["Sb", "2e", 0.2417, 0.25, 0.6217], ["Sb", "2e", 0.7191, 0.25, 0.0025]], "relaxed_in": "r²SCAN+rVV10", "starting_structure": "a calculated one from the Alexandria database"}, "values": {"filled_shells": {"Co 3d": {"electrons_per_atom": 7.9, "centre_eV": -2.27, "lower_mark_eV": -3.8, "upper_mark_eV": -0.7}, "Sb 5s": {"electrons_per_atom": 1.7, "centre_eV": -9.42, "lower_mark_eV": -10.9, "upper_mark_eV": -5.0}, "Sb 5p": {"electrons_per_atom": 3.9, "centre_eV": -2.79, "lower_mark_eV": -5.3, "upper_mark_eV": -0.8}}, "states_at_the_fermi_level_per_eV_per_atom": 0.35, "mean_states_per_eV_per_atom_in_ranges_from_the_fermi_level": {"−1.5 to 0 eV": 0.78, "−0.3 to 0 eV": 0.4, "0 to 0.3 eV": 0.28, "0 to 1.5 eV": 0.56}, "shares_at_the_fermi_level_percent": {"Co 3d": 39, "Sb 5p": 36, "Sr 4d": 19, "Sb 5s": 1, "the rest": 5}, "states_at_the_fermi_level_per_eV_per_atom_of_its_element": {"Sr 4d": 0.27, "Co 3d": 0.55, "Sb 5s": 0.007, "Sb 5p": 0.25}}, "ground_state": {"method": "r²SCAN+rVV10", "program": "our DFT code", "energy_above_hull_meV_per_atom": 102, "magnetic_order": "antiferromagnetic"}, "notes_on_the_results": {"notes": ["Within 1.5 eV of the Fermi level the density of states, per eV and atom and averaged over about 0.1 eV, is highest (1.13) at −1.00 eV. Within 1.5 eV of the Fermi level it is lowest (0.23) at +0.25 eV.", "The remaining notes are on the crystal's structure and ground state.", "The crystal's relaxation began in space group P4/nmm with 8 atoms in the primitive cell, and didn't keep that symmetry.", "Against the structure on which the magnetic orders were first compared, the lowest one's relaxation strains the crystal by up to 2.4% and shifts atoms by up to 0.14 Å."]}, "run_times": {"this_property": ["Our DFT code, r²SCAN+rVV10 single point with density of states, 2 runs (16 atoms, 160 k-points, 840-point k-mesh for the density of states, spin-polarised): 5.2 to 8.2 min each on 16 vCPUs (Intel Xeon).", "Of these, the runs added for the analysis of the shells (methods run: r²SCAN+rVV10) used 83 vCPU-minutes.", "Of these, the runs added for the analysis of the Fermi level (methods run: r²SCAN+rVV10) used 2.2 vCPU-hours.", "A calculation may also rest on runs that weren't added for it."]}}